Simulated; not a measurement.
{"formula": "Mg2Ag3Ge", "space_group": "P6_3/mmc", "property": "optical response and colour of a metal", "method": {"name": "r²SCAN", "program": "dft", "known_error": "In our tests on 21 metals, its reflectance near 633 nm missed the measured one by 4 percentage points in the median, but by 19 to 28 in copper, TiN and AuAl₂, and in an earlier test by 38 in VN."}, "notes": ["The spectrum is that of independent particles, without local fields or spin–orbit coupling. The free electrons' damping isn't calculated, but taken as 0.1 eV. The transitions between bands are smeared by 0.1 eV, and their lifetimes, which would smooth peaks and dips, are left out.", "A reflectance is a flat surface's at normal incidence, and the colour is that of its mirror reflection in daylight. They and ε are means over polarisations. The film is free-standing and has that mean ε, and the sunlight is AM1.5G. The sphere is far smaller than the wavelength, and a value for a range is a mean over photon energy.", "r²SCAN puts the filled d bands of Ag too high, so any transitions from them begin too low, in a true metal by some tenths of an eV.", "The lowest plasmon is taken as the first energy at which ε₁ rises through zero with an ε₂ under 2, or under 5 if that zero is sharp. The strongest peak of energy loss can lie far higher. Over 8 eV ε₁ often grazes zero, so the plasmon can be many eV wide, and another zero could have counted. Its energy hasn't been tested against measurement."], "structure": {"cell": {"a": 5.493, "c": 8.51}, "sites": [["Mg", "4f", "1/3", "2/3", 0.0594], ["Ag", "6h", 0.8301, 0.6602, 0.25], ["Ge", "2a", 0, 0, 0]], "relaxed_in": "r²SCAN", "starting_structure": "a guess, made by putting other elements into another crystal's structure, and relaxing or resizing it with learned potentials"}, "values": {"unscreened_plasma_energy_of_free_electrons_eV": 4.93, "least_unscreened_plasma_energy_over_polarisations_eV": 4.17, "polarisation_of_plasmon_and_onset": "along c", "lowest_plasmon_eV": 11.21, "interband_onset_eV": null, "reflectance_percent": {"450 nm": 68, "550 nm": 66, "633 nm": 69, "650 nm": 69}, "permittivity_at_633_nm": {"ε1": -13, "ε2": 27}, "interband_ε2": {"0.5 eV": 36, "0.75 eV": 34, "1 eV": 32, "1.25 eV": 38, "1.5 eV": 44, "2 eV": 25, "3 eV": 11, "5 eV": 3.9}, "plasmonic_quality_−ε1/ε2_at_633_nm": 0.48, "colour_CIELAB": {"L*": 86, "a*": 1, "b*": 0, "C*": 1}, "sunlight_absorbed_by_an_opaque_piece_percent": 33, "daylight_through_a_10_nm_film_percent": 17, "width_of_hyperbolic_range_eV": 0.0, "absorption_of_a_small_sphere_in_water_um2_per_um3": {"400 to 700 nm": 13, "700 to 1350 nm": 3.5}, "mean_interband_ε2_from_800_to_2500_nm": 38}, "ground_state": {"method": "r²SCAN", "program": "dft", "energy_above_hull_meV_per_atom": 99, "magnetic_order": "none"}, "notes_on_the_results": {"notes": ["The free electrons' plasma energy is 4.93 eV (4.2 across c and 6.2 along c). The plasmon is given for light polarised along c, where the crystal conducts best. With the transitions between bands, the lowest plasmon lies at 11.21 eV, where that polarisation's ε₁ rises through zero and ε₂, with the free electrons' part, is 1.1.", "Up to 8 eV, the mean ε₂ of the transitions between bands has local peaks of 43 at 0.6 eV and 46 at 1.4 eV. For light polarised along c, the ε₂ of the transitions between bands is already over 1 at 0.3 eV, the lowest energy that is looked at, so no onset is given. A clear window, in which it stays under 1 just above the plasmon, is looked for only where the plasmon lies under 5 eV.", "At 633 nm, depending on the polarisation, it reflects 67% across c and 73% along c, a contrast of 6 points.", "The absorption of a small sphere of it in water has no strong, clear peak between 0.5 and 5 eV, but rises to 136 μm² per μm³ by 5 eV. The sphere's plasmon needs ε₁ near −3.5 and a small ε₂.", "From 0.80 eV to 1.49 eV, ε₁ is negative for one polarisation and positive for another. But to count as hyperbolic it has to be larger in size than ε₂ in both, and no such range is 0.05 eV wide. Within that stretch it comes nearest at 1.06 eV, where ε is 8.8 + 34i across c and −9.2 + 36i along c."]}, "run_times": {"this_property": ["r²SCAN single point with independent-particle optics (12 atoms, 320 k-points, 158 bands, k·p interpolation between the k-points): 2.5 min on 4 vCPUs (Intel Xeon)."]}}